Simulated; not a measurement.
{"formula": "Sr4Nb2O9", "space_group": "P6_3/m", "property": "point defect", "of": {"defect": "N on O's site", "site": ["O", "12i", 0.0826, 0.3501, 0.6032]}, "method": {"name": "r²SCAN supercell at one k-point, searched from several starting structures in PBEsol, corrected for its size, and set against HSE06's band edges", "program": "VASP 6.6.1, with our DFT code for the band edges and the permittivity, and pydefect 0.10.1 for the correction", "known_error": "Twenty-four acceptors' levels were 0.26 eV from measured ones on average, and mostly too deep; formation energies were 0.5 eV off for Schottky and Frenkel pairs, nearly all in halides, and a like calculation of neutral oxygen vacancies was 0.8 eV off."}, "notes": ["Only the nearest neighbours are listed, so longer bonds may be left out.", "The remaining notes are on the crystal's structure and ground state.", "In a wide-gap oxide of Ti, V, Nb, Ta, Mo or W, the gap in r²SCAN is typically 0 to 15% below the measured edge of absorption, by our tests."], "caution": "Some of these results are doubtful; see the notes after them.", "values": {"stable_charges": null, "transition_levels": null, "formation_energy_with_fermi_level_at_valence_band_top_eV": null, "formation_energy_with_fermi_level_in_mid_gap_eV": null}, "structure": {"cell": {"a": 5.883, "c": 15.692}, "sites": [["Sr", "2a", 0, 0, 0.25], ["Sr", "2b", 0, 0, 0], ["Sr", "4f", "1/3", "2/3", 0.1389], ["Nb", "4f", "1/3", "2/3", 0.6542], ["O", "6h", 0.448, 0.0374, 0.25], ["O", "12i", 0.0826, 0.3501, 0.6032]], "relaxed_in": "r²SCAN", "starting_structure": "a calculated one from the Materials Project"}, "ground_state": {"method": "r²SCAN", "program": "our DFT code", "energy_above_hull_meV_per_atom": 0, "magnetic_order": "none"}, "notes_on_the_results": {"notes": ["Charges from +3 to −1 were calculated, in a supercell of 90 atoms whose images lie 10.2 Å apart. There, at one mean-value k-point, away from Γ, VASP relaxed 14 defect structures with PBEsol, and then, with r²SCAN, the best at each charge that the defect held. A relaxation stops, often at its first step in the second functional, once it is predicted to gain under 4 meV more in the first or 8 meV in the second, and that gain is counted. One that runs out of steps may have up to 50 meV left. The size correction (after Kumagai and Oba) uses a static permittivity of 16.5 to 19.6 by axis. Of three sites it is on the one that is lowest at a charge of −1, by 0.01 and 0.05 eV in PBEsol. Its other charges were started only there, and on another site its levels may differ. Of the nine sites that O has, only three were calculated.", "The band edges are HSE06's, by our DFT code, 5.4 eV apart. Aligned by the mean electrostatic potential, HSE06's valence-band top lies 0.75 eV below r²SCAN's, and its conduction-band bottom 0.36 eV above r²SCAN's, whose gap is 4.30 eV with the supercell's settings. Unless it is said below, a deep level stays put while those edges move, so its depth changes by that edge's shift.", "The defect's levels aren't settled, since at a charge of +3 the whole cell rearranged. Started from the same rearrangement, the perfect supercell gains nothing that matters in PBEsol, so the rearrangement is the defect's own, and reaches too far for this cell.", "The study goes on without counting those runs of the defect, so none of the numbers below is settled. That leaves no calculated state at a charge of +3, though one there may be stable. It may lie far lower, so any formation energy below may be far too high, and any charge beyond those that were calculated is a guess. As the Fermi level rises through the gap, the defect's charge goes from +2 to +1, then −1. (+2/+1) lies 1.86 eV above the valence-band top and 3.56 eV below the conduction-band bottom. (+1/−1) lies 2.11 eV above the valence-band top and 3.31 eV below the conduction-band bottom. It takes more than one electron at once (negative U), and there the charge 0 lies 0.11 eV higher. A missing state could only deepen the acceptor level.", "At a charge of −1, it has 1 Nb at 1.84 Å and 2 Sr at 2.46 to 2.49 Å, where O had 1 Nb at 1.88 Å and 2 Sr at 2.47 Å. At a charge of +1, it has 1 O at 1.54 Å, 1 Nb at 1.95 Å and 1 Sr at 2.44 Å, where O had 1 Nb at 1.88 Å and 2 Sr at 2.47 Å, and lies 0.8 Å off the site, and one O atom has moved 0.8 Å off its site. At a charge of +2, with one unpaired electron and 86% of the atoms' spin on one N and one O, it has 1 O at 1.36 Å, 1 Nb at 2.07 Å and 1 Sr at 2.55 Å, where O had 1 Nb at 1.88 Å and 2 Sr at 2.47 Å, and lies 1.2 Å off the site, and one Sr atom has moved 1.2 Å off its site.", "Formation energy, not settled: 1.76 eV with the Fermi level in mid-gap (−1.60 eV at the valence-band top and −0.95 eV at the conduction-band bottom), under the conditions of growth that favour the defect most, with chemical potentials, counted from the elements at 0 K, of −1.03 eV for N and −4.02 eV for O, in equilibrium with N₂ gas at 1000 K and 1 bar and solid Sr₂NbO₃N from OQMD. Where the energy is below zero, the defect would form until it had moved the Fermi level.", "At a charge of 0 the defect can capture an electron from the conduction-band bottom, which frees 3.42 eV. Its luminescence isn't settled, since its levels aren't, so these numbers are only for information. The atoms then move, by 6.1 amu^½ Å in mass-weighted distance, and give 1.22 eV to phonons, so the emission peaks at 2.20 eV. Of that relaxation, 0.30 eV is the correction for the cell's size, mostly for the ions' polarisation beyond it. The motion and its forces are only those within the cell. By the forces that set off that motion, the phonons' mean energy is 56 meV, and so the Huang–Rhys factor is 22. That makes the band 0.62 eV wide at half its height in the cold, and 0.69 eV at 300 K. The two states' parabolas cross 0.99 eV up, which is the classical barrier to capture without light. Any error in HSE06's gap passes into these energies. This capture is at the level (0/−1), 1.99 eV above the valence-band top and 3.42 eV below the conduction-band bottom. That isn't among the levels above, since the state at a charge of 0 misses being stable by 0.11 eV where it comes nearest. In that state, with one unpaired electron and 65% of the atoms' spin on one N, it has 1 Nb at 1.96 Å and 2 Sr at 2.55 to 2.62 Å, where O had 1 Nb at 1.88 Å and 2 Sr at 2.47 Å, and lies 0.3 Å off the site.", "At a charge of +3 at least one starting structure didn't settle, or rearranged the whole cell, and is left out.", "These further numbers aren't settled. A state at a charge of +3 isn't counted, since the whole cell rearranged. If it is counted, then by r²SCAN's own states, at +3, +2, +1, 0 and −1, (+3/+2) lies 0.94 eV above the valence-band top.", "The remaining notes are on the crystal's structure and ground state.", "The crystal's relaxation began in space group P-1 with 30 atoms in the primitive cell, and ended within 0.03 Å of the higher symmetry of space group P6_3/m."]}, "run_times": {"this_property": ["Our DFT code, r²SCAN single point, 2 runs (30 atoms): 16 s (24 k-points) and 48 s (112 k-points) on 16 vCPUs (Intel Xeon).", "Our DFT code, HSE06 single point with band energies (30 atoms, 16 k-points, bands at 1 k-point): 4.0 min on 16 vCPUs (Intel Xeon).", "Our DFT code, r²SCAN single point with band energies (30 atoms, 50 k-points, bands at 4 k-points): 13 s on 16 vCPUs (Intel Xeon).", "Our DFT code, r²SCAN DFPT Γ-point phonons, permittivity and Born charges with their ground state (30 atoms, 24 k-points, 32-point k-mesh for the field's response in a reduced basis): 37 min on 16 vCPUs (Intel Xeon).", "pydefect, finite-size charge corrections, 15 runs: 2 to 3 s each on 4 vCPUs, summing to 34 s.", "Its runs, timed or not, include those on the perfect crystal, and any on an element, but not those behind its hull of competing phases."]}}